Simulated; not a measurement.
{"formula": "TaTe4", "space_group": "P4/mcc", "property": "surface energy and work function", "of": {"face": "(1 0 0)", "termination": "Te, with Te at 1.20 Å and Ta at 2.12 Å beneath it as cut"}, "method": {"name": "r²SCAN+rVV10 on a slab", "program": "dft", "known_error": "In our r²SCAN tests, work functions were 0.2 eV too low on average and up to 0.7 (37 faces of 16 crystals), and five elements' mean surface energies within 21% of measurement; compounds' are untested."}, "notes": ["The surface stress is rough: in our test on one face of a metal, it went from 0.8 to 1.9 N/m with the mesh and the thickness.", "The cut breaks 4.5 Te–Te (2.96 Å) bonds per nm², for the two new faces together.", "The slab is bare and stoichiometric. A learned potential (PET-OMat) chose its cut and starting positions, from which r²SCAN+rVV10 relaxed it. A reconstruction may have been missed, and no other thickness was tried.", "The values leave out spin–orbit coupling.", "The remaining notes are on the crystal's structure and ground state.", "A real form can lie above another if it is made at high pressure or temperature. DFT can also misrank two forms, as r²SCAN puts rutile above anatase, and hcp Co above bcc."], "caution": "Some of these results are doubtful; see the notes after them.", "values": {"surface_energy_J_per_m2": 0.24, "work_function_eV": 4.86, "tensile_surface_stress_averaged_over_directions_N_per_m": 0.7, "outer_atoms_move_out_from_slab_middle_A": {"Te": -0.03}}, "structure": {"cell": {"a": 6.551, "c": 6.859}, "sites": [["Ta", "2a", 0, 0, 0.25], ["Te", "8m", 0.1419, 0.3243, 0]], "relaxed_in": "r²SCAN+rVV10", "starting_structure": "a calculated one from the Materials Project", "slab": {"atoms": 20, "thickness_A": 13.1, "surface_cell": {"a": 6.86, "b": 6.55, "gamma": 90.0}}}, "ground_state": {"method": "r²SCAN+rVV10", "program": "dft", "energy_above_hull_meV_per_atom": 17, "magnetic_order": "none"}, "notes_on_the_results": {"notes": ["The atoms of so soft a crystal can stay where the learned potential left them, with forces under the limit, so the outer atoms' moves are unsure.", "The remaining notes are on the crystal's structure and ground state.", "The crystal lies 17 meV per atom above another structure of this formula, one from the Materials Project in space group P4/ncc."]}, "run_times": {"this_property": ["The learned potential PET-OMat, first guess at the structure, which DFT may not use (10 atoms): 13 s on 4 vCPUs (AMD EPYC).", "The learned potential PET-OMat, screening and relaxations of candidate slabs, 3 runs (at most 112 atoms): from 47 s (1 face) to 3.2 min (13 faces) on 16 vCPUs (AMD EPYC), summing to 5.3 min.", "r²SCAN+rVV10 relaxation in a fixed cell, 3 runs (cell with vacuum): from 32 s (20 atoms, 36 k-points, 6 steps) to 2.3 min (40 atoms, 18 k-points, 10 steps) on 16 vCPUs (AMD EPYC), summing to 3.7 min.", "r²SCAN+rVV10 single point, 6 runs: from 16 s (10 atoms, 720 k-points) to 82 s (10 atoms, 736 k-points) on 16 vCPUs (AMD EPYC), summing to 4.0 min.", "Together these used 3.5 vCPU-hours.", "These runs were for 3 cuts of its faces together."]}}